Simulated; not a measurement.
{"material": "amorphous Ti₆₀Pb₄₀ oxide", "nominal_atomic_percent": {"O": 61.54, "Pb": 15.38, "Ti": 23.08}, "how_its_cells_were_made": "The learned potential PET-MAD-S 1.6 cooled 6 melts of about 100 atoms (starting temperature 3100 to 3700 K) at 69 to 81 K/ps, with its pressure corrected to DFT's, to 45% of their starting temperature, and then to 300 K in a few ps. VASP, in r²SCAN+rVV10 without spin, then relaxed each glass's atoms and volume at 0 K. Springs kept the hot anions from pairing. So fast a quench leaves more disorder than a real glass has, and the composition may really crystallise or unmix.", "cell": "Number 2 of 6. One cell's values scatter about the glass's.", "atoms_in_the_cell": {"O": 62, "Pb": 16, "Ti": 23}, "structure": {"method": "A learned potential's quench, last relaxed in r²SCAN+rVV10 by our DFT code.", "cubic_cell_side_angstrom": 11.32, "positions_angstrom": {"O": [[7.47, 2.72, 3.77], [5.73, 2.23, 1.34], [5.39, 6.37, 5.96], [7.89, 5.36, 7.76], [10.59, 5.52, 7.1], [7.09, 4.76, 2.2], [10.92, 2.36, 2.31], [3.19, 6.26, 4.12], [8.88, 7.63, 8.55], [0.8, 1.21, 5.52], [8.96, 9.59, 0.38], [1.91, 3.66, 3.4], [9.27, 5.27, 10.14], [10.79, 7.65, 10.74], [3.69, 0.5, 11.04], [6.63, 4.81, 10.25], [4.98, 3.99, 8.16], [5.87, 0.36, 4.0], [0.59, 9.32, 4.6], [3.51, 11.2, 5.35], [8.23, 0.11, 2.53], [10.83, 0.01, 0.95], [3.97, 5.65, 10.77], [1.67, 10.41, 10.53], [10.5, 9.5, 7.28], [2.67, 2.91, 9.25], [1.51, 6.89, 6.09], [1.11, 0.88, 8.19], [1.26, 5.88, 0.83], [4.68, 2.84, 4.11], [6.95, 0.03, 11.23], [9.12, 1.73, 11.3], [3.83, 8.27, 6.11], [5.57, 8.69, 4.09], [10.28, 7.54, 5.56], [1.89, 9.9, 6.86], [3.01, 5.75, 7.86], [0.97, 1.71, 10.65], [7.6, 7.31, 11.15], [9.91, 6.08, 1.38], [0.83, 5.26, 9.54], [3.84, 8.68, 8.9], [3.51, 0.05, 8.29], [7.92, 7.78, 2.53], [8.39, 0.16, 5.49], [10.56, 10.07, 9.85], [7.7, 7.95, 5.97], [3.3, 2.07, 6.52], [0.67, 7.66, 8.32], [4.45, 4.59, 2.31], [10.52, 8.65, 1.96], [3.56, 4.46, 5.8], [8.51, 5.37, 5.15], [6.01, 6.93, 8.96], [5.66, 9.73, 6.98], [3.61, 10.77, 2.27], [4.32, 8.94, 0.29], [1.58, 9.04, 1.23], [11.1, 3.74, 11.16], [6.03, 1.56, 6.38], [10.53, 2.88, 8.54], [1.28, 3.91, 7.4]], "Pb": [[10.33, 0.26, 8.18], [10.73, 3.35, 6.29], [5.86, 10.1, 2.28], [6.5, 4.37, 6.19], [5.98, 6.59, 1.63], [0.76, 7.19, 2.74], [5.56, 1.65, 10.55], [5.95, 9.03, 9.92], [3.02, 9.3, 4.08], [9.21, 9.14, 4.31], [7.16, 11.3, 7.38], [2.41, 7.43, 10.33], [8.45, 3.31, 9.47], [2.76, 4.14, 0.69], [1.38, 1.43, 3.32], [9.13, 4.45, 3.1]], "Ti": [[0.78, 3.33, 9.42], [7.59, 0.92, 4.05], [7.87, 6.33, 9.48], [3.23, 3.66, 7.56], [5.94, 3.35, 2.63], [8.97, 7.78, 1.12], [10.94, 5.67, 11.2], [2.31, 0.58, 9.74], [3.06, 10.16, 0.66], [3.74, 9.67, 7.48], [3.43, 6.4, 6.0], [0.98, 5.89, 7.67], [4.69, 1.35, 5.26], [8.56, 0.02, 0.7], [5.16, 5.38, 9.42], [10.46, 8.46, 8.96], [5.88, 8.18, 5.76], [10.85, 1.96, 0.58], [3.4, 4.42, 3.92], [11.18, 9.64, 0.41], [2.08, 0.54, 6.61], [8.95, 6.51, 6.44], [0.49, 8.6, 6.21]]}}, "density": {"method": "The volume that VASP's r²SCAN+rVV10 gave after the learned potential's quench.", "known_error": "It was 4% from the measured density (root mean square) in 45 oxide glasses and dense films.", "g_per_cm3": 6.19}, "thermal_conductivity": {"method": "Calculated by the harmonic theory of Allen and Feldman, in r²SCAN+rVV10 without spin, by our plane-wave PAW DFT code. That relaxed the cell's atoms again at its volume, to 0.003 eV/Å, and found its force constants by perturbation theory, at 500 eV and Γ. They were interpolated to 4×4×4 wavevectors, with the long-ranged forces of the Born charges. A mode's diffusivity sums its couplings to the others by the heat flux, and we gave that sum's delta function a Gaussian's standard deviation of 0.98 meV, which is four spacings of the lower half of the modes. The modes have Bose–Einstein statistics, and the structure is frozen at every temperature. Anharmonicity, the long free paths of sound waves, any electrons' heat and a film's interfaces are left out.", "known_error": "It usually reads low, and it failed its check on films. For about 55 bulk oxide glasses at room temperature, it gave a median 0.8 of the measured value, and 0.65 to 1.1 for eight in ten. About a quarter of those were measured as diffusivities, which we multiplied by our own heat capacities. For 19 oxide and nitride films the median was 0.8 too, but that range was 0.5 to 1.6, and it predicted the changes between one laboratory's films no better than assuming none. In–Zn and In–Ga–Zn oxides read 0.45 to 0.75, and no oxide of Hf or Zr could be checked. Other temperatures are nearly unchecked, and the cold values can be much lower still, as Si₃N₄'s was at 100 K.", "cautions": ["Some of these results are doubtful; see the notes after them."], "at_300_k_w_per_m_k": 0.654, "along_x_y_and_z_at_300_k_w_per_m_k": [0.708, 0.695, 0.557], "by_temperature_w_per_m_k": {"100 K": 0.311, "150 K": 0.441, "200 K": 0.537, "250 K": 0.605, "300 K": 0.654, "400 K": 0.714, "500 K": 0.748, "600 K": 0.768}, "notes_on_the_results": {"cautions": ["In this cell, some interpolated modes away from Γ are imaginary, and are left out."]}}, "dielectric_response": {"method": "Perturbation theory in r²SCAN+rVV10 by our DFT code, on a shifted 2×2×2 mesh, with the ions' part from the harmonic modes at Γ. One soft mode can dominate that part in a cell.", "known_error": "These weren't themselves checked against measurements. In 356 oxide cells both constants were a median 2% above those of a method in VASP, whose static constant erred by about 25% against measured oxides. That one was 1.6 to 1.8 times too high for five of nine films with much La or Zr, and only 0.4 to 0.6 of the four highest measured constants, those of Nb₂O₅, SrTa₂O₆, LaLuO₃ and a bismuth borate.", "electronic_dielectric_constant": 5.31, "static_dielectric_constant": 31.9, "mean_born_charges_e": {"O": -2.67, "Pb": 3.26, "Ti": 4.93}}, "run_times": ["r²SCAN+rVV10 relaxation, perturbation theory with a field and Allen–Feldman sums in our DFT code (101 atoms): 796 s on 16 vCPUs (AMD EPYC)."]}